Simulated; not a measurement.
{"step": "Sc(CH3)Cl2* → ScCl2* + CH3*", "face": "Al₃Sc(111)", "about": "Part of a network of reactions for the thermal atomic layer deposition of Al3Sc on itself. The slab was cut from the crystal at rev-vdW-DF2's lattice (a = 4.094 Å), and is 7.3 Å thick, with its lowest 50% of atoms held and Al and Sc outermost. In rev-vdW-DF2 it had the lowest surface energy of 9 endings of 5 low-index faces that aren't polar, each in its smallest cell, at chemical potentials midway between those of the film's equilibria with its two neighbouring solids. In rev-vdW-DF2's tests of this slab with Cl, CO and an adatom, a finer k-mesh than the energies' moved an energy of adsorption by up to 0.03 eV (2.3%), a wider cell (where the site was the same) by 0.04 eV (2.8%), and more held layers by 0.11 eV (7.6%), where the percentages are of those energies' mean size.", "method": "Plane-wave PAW DFT in our DFT code. rev-vdW-DF2 made the structures and vibrations, from starts that learned potentials proposed, and r²SCAN+rVV10, optB88-vdW and RPBE are single points on those structures. optB88-vdW is close kin to rev-vdW-DF2, so their agreement shows little, and RPBE has no dispersion, so it binds large fragments too weakly. A star marks what is adsorbed. Each fragment is alone in its cell on a clean face, where a film that grows is crowded and rough. Energies are electronic, with no zero-point energy unless they say so. The slab is Al48Sc16, with its lowest 32 atoms held, in a cell of 1.16 nm² by 22.5 Å, with a dipole correction. Its k-mesh is 2×2 shifted for structures and 3×3 shifted for energies, which are extrapolated from a Gaussian smearing of 0.2 eV. Each energy had a search for lower electronic states. rev-vdW-DF2's also tested for a magnet, and the other methods have spin only where it found one. Wavenumbers are with the slab held still, so by the reduced mass the stretch of a bond to one of its atoms is too low, by up to about half where that atom is much the lighter. Reactants and products are each at their lowest found, and apart, from runs that aren't among those timed here. Atoms count as bonded within 1.22 times the sum of their covalent radii plus 0.1 Å, and hollows of different stacking aren't told apart.", "search": "The learned potential PET-MAD began 18 scans and 40 guesses with the bonds half made, and refined the lowest, which it also tried at 24 other places. Another learned potential climbed from 32 copies of the lowest tops. DFT tried 3 of the lowest paths, and a lower one may exist. Moves between sites and conformers are taken to be faster than the step. One calculator jumped between all these structures, which is the likely cause of any warning on its trajectory's energy.", "known_errors": ["Against 15 barriers of small molecules on Ru, Rh, Ir and NiAl, derived from measurements (three are those of functionals that match molecular beams, one of them RPBE), the mean absolute error was 0.41 eV (46% of the mean size) in rev-vdW-DF2, 0.50 (55%) in r²SCAN+rVV10, 0.35 (39%) in optB88-vdW and 0.16 (18%) in RPBE. On average rev-vdW-DF2 put the 7 from the gas 0.56 eV (77%) too low, the 5 splittings on the surface 0.29 eV (31%) too low and the 3 recombinations 0.28 eV (22%) too high. In rev-vdW-DF2, 29 differences between them of over 0.2 eV (0.87 on average) were 58% off, and 86% had the right sign. So rev-vdW-DF2 missed our pass mark (0.2 eV and 25%, with differences under 50% off and 85% right in sign). RPBE met it. Trends between faces are barely tested. No measured case had a halogen, a precursor or a large ligand, or was on Mo or a silicide.", "In all 26 whole reactions that were checked against tabulated enthalpies (of metal halides, carbonyls and RuO₄), all four methods put the way from the gaseous precursor to the film too far uphill, by a mean 1.6 to 1.9 eV a molecule (47% to 57% of the mean size). Their spread doesn't show this error, and how it's shared among the steps is unknown.", "A random 162 steps were searched again on PET-MAD alone, about three times as hard and from another seed. In rev-vdW-DF2 its top was over 0.1 eV lower (about 14% of a typical barrier) in 24, and that much higher in 11. Only 10 of the lower ones were converged saddles that lead to the products, and those were at most 0.5 eV lower.", "As a test of the program alone, VASP made r²SCAN+rVV10 single points on the same structures for 1099 steps of smaller fragments without spin. Its barriers differed from our DFT code's by a mean 0.004 eV (0.6% of their mean size), and by at most 0.03."], "outcome": "The top is a saddle that was converged on DFT's forces, with a negative curvature along its mode. DFT relaxations from its two sides gave the structures before and after it. Those could stop at 0.05 eV/Å, so either may be a shelf and no true minimum.", "top_above_the_reactants_eV": {"rev-vdW-DF2": 0.57, "r²SCAN+rVV10": 0.62, "optB88-vdW": 0.61, "RPBE": 0.6, "range": "0.05 eV, 8% of their mean size (0.05 eV without RPBE)"}, "reaction_energy_eV": {"rev-vdW-DF2": 0.07, "r²SCAN+rVV10": 0.05, "optB88-vdW": 0.11, "RPBE": 0.07, "range": "0.06 eV, of values near zero (0.06 eV without RPBE)", "signs": "agree"}, "rates": {"about": "By transition-state theory, at kT/h over the highest in free energy of the top and the two sides, with no tunnelling, diffusion or count of equivalent paths. Where two fragments meet, a constant is per site, and is to be multiplied by both coverages. The adsorbate's atoms vibrate harmonically on a rigid slab, with imaginary modes and those under 50 cm⁻¹ raised to that, which understates the entropy of what is loosely bound.", "°C": [200, 300, 400], "forward": {"rev-vdW-DF2_zero_point_change_to_the_top_eV": -0.03, "rev-vdW-DF2_prefactor_over_the_top_at_300_°C_per_s": "7.9e+12", "log10_rate_constant_per_s": {"rev-vdW-DF2": [7.1, 8.2, 8.9], "r²SCAN+rVV10": [6.6, 7.7, 8.5], "optB88-vdW": [6.7, 7.8, 8.6], "RPBE": [6.8, 7.9, 8.7], "range": [0.5, 0.5, 0.4], "range_without_RPBE": [0.5, 0.5, 0.4]}}, "backward": {"rev-vdW-DF2_zero_point_change_to_the_top_eV": -0.07, "rev-vdW-DF2_prefactor_over_the_top_at_300_°C_per_s": "1.1e+13", "log10_rate_constant_per_s": {"rev-vdW-DF2": [8.4, 9.3, 9.9], "r²SCAN+rVV10": [7.6, 8.6, 9.3], "optB88-vdW": [8.4, 9.3, 9.9], "RPBE": [8.1, 9.0, 9.6], "range": [0.8, 0.7, 0.6], "range_without_RPBE": [0.8, 0.7, 0.6]}}}, "in_rev-vdW-DF2": {"apart": {"Sc(CH3)Cl2*": "Sc to 3 Al and 1 Sc; C to 1 Sc; Cl to 1 Sc (×2)", "ScCl2*": "Sc to 3 Al and 2 Sc; Cl to 1 Sc (×2)", "CH3*": "C to 1 Al and 1 Sc; H to 1 Sc"}, "along_the_path": {"before": {"eV_against_the_top_on_the_structures_mesh": -0.5, "parting_Sc1–C2_Å": 2.26, "bonded": "Sc to 3 Al and 1 Sc; C to 1 Sc; Cl to 1 Sc (×2)"}, "top": {"eV_against_the_top_on_the_structures_mesh": 0.0, "parting_Sc1–C2_Å": 2.84, "bonded": "Sc to 3 Al and 1 Sc; C to 1 Sc; Cl to 1 Sc (×2)"}, "after": {"eV_against_the_top_on_the_structures_mesh": -0.44, "parting_Sc1–C2_Å": 4.15, "bonded": "Sc to 3 Al and 2 Sc; C to 1 Al and 1 Sc; H to 1 Sc; Cl to 1 Sc (×2)"}}, "at_the_top": {"bonds_to_the_slab_Å": {"Sc1–Al(s)": [2.76, 2.85, 2.88], "Sc1–Sc(s)": [3.66], "C2–Sc(s)": [2.4], "Cl6–Sc(s)": [2.66], "Cl7–Sc(s)": [2.68]}, "own_bonds_Å": {"C2–H3": 1.11, "C2–H4": 1.1, "C2–H5": 1.13, "Sc1–Cl6": 2.46, "Sc1–Cl7": 2.45}, "bader_charge_e": -0.65, "bader_charges_e": {"Sc1": 1.47, "C2": -0.58, "H3": -0.02, "H4": 0.03, "H5": -0.09, "Cl6": -0.73, "Cl7": -0.74}, "work_function_eV": {"clean": 4.43, "with_it": 4.29}, "d_band_centre_of_the_bonded_atoms_when_clean_eV": 1.95, "largest_move_of_a_slab_atom_Å": 0.32, "wavenumbers_cm-1": "136i 58 66 83 100 132 136 143 185 210 277 280 303 386 470 1054 1382 1406 2673 2897 2950", "structure_Å": "Sc1 0.00 0.00 1.98; C2 -2.82 0.35 1.94; H3 -2.41 -0.62 2.29; H4 -3.73 0.49 2.54; H5 -2.14 1.19 2.27; Cl6 -0.09 -2.37 2.63; Cl7 1.96 1.31 2.65; Sc(s) -0.11 -3.13 0.08; Al(s) -0.14 1.84 -0.23; Al(s) 1.38 -0.73 -0.29; Al(s) -1.53 -0.71 -0.32; Sc(s) -2.99 1.73 -0.01; Sc(s) 2.71 1.77 0.11"}}, "run_times": ["a search for a fragment's poses with the learned potential PET-MAD (71 atoms): 495 s on 16 vCPUs (AMD EPYC).", "a search for a step's saddles with the learned potential PET-MAD (71 atoms): 634 s on 16 vCPUs (AMD EPYC).", "rev-vdW-DF2 search for a saddle and its ends in our DFT code, with the learned potential PET-MAD choosing the steps (71 atoms): 631 s on 16 vCPUs (AMD EPYC).", "rev-vdW-DF2 relaxation of a slab in our DFT code (64 atoms): 17 s on 16 vCPUs (AMD EPYC).", "rev-vdW-DF2 single point on a slab in our DFT code, with a search for lower electronic states, 3 runs (64 to 71 atoms): 12 to 209 s each on 16 vCPUs (AMD EPYC).", "r²SCAN+rVV10 single point on a slab in our DFT code, with a search for lower electronic states, 2 runs (64 to 71 atoms): 69 to 124 s each on 16 vCPUs (AMD EPYC).", "optB88-vdW single point on a slab in our DFT code, with a search for lower electronic states, 2 runs (64 to 71 atoms): 29 to 36 s each on 16 vCPUs (AMD EPYC, Intel Xeon).", "RPBE single point on a slab in our DFT code, with a search for lower electronic states, 2 runs (64 to 71 atoms): 25 to 29 s each on 16 vCPUs (AMD EPYC).", "searches for saddles and their ends with a learned potential, and not DFT (71 atoms): 21 s on one shared H100.", "rev-vdW-DF2 force constants of an adsorbate by finite differences in our DFT code, 2 runs (71 atoms): 194 to 341 s each on 16 vCPUs (AMD EPYC)."]}